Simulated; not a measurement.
{"formula": "Rh4ZnAl3", "space_group": "Pmmm", "property": "electric field gradients and quadrupole couplings", "method": {"name": "r²SCAN", "program": "dft", "known_error": "In our tests on 74 crystals, 83 quadrupole couplings of various elements lay typically 10% from the measured ones, and within 25% four times in five, though small ones can be far off."}, "notes": ["The gradients are for atoms at rest. Vzz is the tensor's principal value of largest size. A coupling is the size of eQVzz/h, for the isotope's tabulated quadrupole moment Q (Stone, IAEA, INDC(NDS)-0833, 2021). A site's number counts its element's sites in the structure's order."], "caution": "Some of these results are doubtful; see the notes after them.", "values": {"sites": {"Rh1": {"Vzz_1e21_V_per_m2": 3.19, "asymmetry": 0.04}, "Rh2": {"Vzz_1e21_V_per_m2": 1.12, "asymmetry": 0.39}, "Rh3": {"Vzz_1e21_V_per_m2": -1.03, "asymmetry": 0.9}, "Zn": {"Vzz_1e21_V_per_m2": 1.0, "asymmetry": 0.62, "isotope": "67Zn", "quadrupole_coupling_size_MHz": 2.96, "highest_NQR_line_MHz": 0.834}, "Al1": {"Vzz_1e21_V_per_m2": 0.43, "asymmetry": 0.83, "Vzz_axis": "along b", "isotope": "27Al", "quadrupole_coupling_size_MHz": 1.53, "highest_NQR_line_MHz": 0.417}, "Al2": {"Vzz_1e21_V_per_m2": -0.05, "asymmetry": 0.97, "Vzz_axis": "along c", "isotope": "27Al", "quadrupole_coupling_size_MHz": 0.177, "highest_NQR_line_MHz": 0.047}}}, "structure": {"cell": {"a": 2.975, "b": 4.215, "c": 8.418}, "sites": [["Rh", "1a", 0, 0, 0], ["Rh", "1c", 0, 0, 0.5], ["Rh", "2r", 0, 0.5, 0.2553], ["Zn", "1f", 0.5, 0.5, 0], ["Al", "1h", 0.5, 0.5, 0.5], ["Al", "2s", 0.5, 0, 0.2473]], "relaxed_in": "r²SCAN", "starting_structure": "a calculated one from the Alexandria database"}, "ground_state": {"method": "r²SCAN", "program": "dft", "energy_above_hull_meV_per_atom": 1, "magnetic_order": "none"}, "notes_on_the_results": {"notes": ["At Al2, a coarser mesh of k-points changes the gradient by 17%.", "By Löwdin's projections, Al1's p orbital along the axis of Vzz holds 0.72 electrons, and the two across it 0.73 each on average; Al2's p orbital along the axis of Vzz holds 0.77 electrons, and the two across it 0.74 each on average. These counts move charge from anions to cations, so they compare only between sites with like neighbours, and to about 0.03 electron. In our tests an imbalance of under 0.2 electron followed the gradient poorly.", "At Rh1, Rh2, Rh3 and Zn, a coarser mesh of k-points may change the gradient by up to a quarter, or by 0.04 × 10²¹ V/m² where it is small.", "Where the asymmetry is near 1, Vzz's sign and axis say little."]}, "run_times": {"this_property": ["r²SCAN single point with electric field gradients, 2 runs (8 atoms): 12 s (1,760 k-points) and 16 s (3,640 k-points) on 16 vCPUs (AMD EPYC).", "r²SCAN single point (8 atoms, 840 k-points): 21 s on 4 vCPUs (AMD EPYC).", "Together these used 8.9 vCPU-minutes."]}}